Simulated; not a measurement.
{"title": "the dangling bond of (*C)₃Si• taking F from COF₂, on 4H-SiC(0001), with one H on each top Si atom", "sort": "a dangling bond's halogenation", "process": "chemical etching, by neutral molecules or atoms in a vacuum, with no ions, light or solvent", "equation": "(*C)₃Si• + COF₂(g) → (*C)₃SiF + COF(g)", "notation": "A star marks an atom that is bound to the rest of the solid, a dot a dangling bond, and (g) one molecule or atom in the gas.", "surface": "4H-SiC(0001), with one H on each top Si atom. On the reacting Si atom, H was taken off, which leaves a dangling bond.", "molecules": ["COF₂, carbonyl fluoride"], "series": [{"series": "A dangling bond takes a halogen from a molecule (the surface: 4H-SiC(0001), with one H on each top Si atom; the site: 1; the atom's end groups: none; the atom's bonds to the solid: 3)", "what_changes": "the etchant", "here": "COF₂"}, {"series": "A dangling bond takes a halogen from a molecule (the etchant: COF₂; the atom's end groups: none; the atom's bonds to the solid: 3)", "what_changes": "the surface and its site", "here": "4H-SiC(0001), with one H on each top Si atom; site 1; (*C)₃Si"}], "method": {"slab": "The slab was cut from the bulk crystal, with 4 bilayers and an H-capped back. The lowest bilayer and its H are held. For this record DFT relaxed all but the 36 held atoms of the slab's 119 (Si₄₈C₄₈H₂₃), in a periodic cell of 10.65 by 10.65 Å at 120° (0.98 nm²) that is 27.5 Å high. The cell's sides and the held atoms' places were set beforehand, with our DFT code, another plane-wave PAW code.", "dft": "Plane-wave PAW DFT in VASP 6.6.1, with a cutoff of 500 eV, the Γ point alone, Gaussian smearing of 0.01 eV and a dipole correction. Each gas is one molecule in a box, at the same cutoff. The PAW datasets are VASP's C_GW_new, F_GW_new, H_GW, O_GW_new and Si, whose projectors are applied in real space on slabs. Structures were converged on r²SCAN+rVV10's own forces, to 0.03 eV/Å unless a doubt says otherwise, by our optimiser, in which a learned potential only chooses the next point. Each energy is then a single point from a fresh start, with its total moment held at a whole number. Where a closed shell on a slab had orbitals that polarise easily, or a narrow gap, a start with opposed moments was tried too, and a triplet if that won, if the gap was narrow or, in r²SCAN+rVV10, if one atom had filled and empty levels close together. A molecule with a small gap was tried at other total moments. Other methods began from r²SCAN+rVV10's moments, and on a slab kept an open shell's total. The lowest state is given, and that search can miss a lower one. The values in HSE06-D3(BJ), rev-vdW-DF2 and RPBE are such single points on r²SCAN+rVV10's structures, and not those methods' own minima or saddles. RPBE has no dispersion term, so can put a state that dispersion binds, as it does a large adsorbed molecule, far too high. Short launches in RPBE start each run, seed its spins, and print the charges of r²SCAN+rVV10's orbitals, which they then hold still. Their energies and forces, of which VASP can warn, aren't used. HSE06's exact exchange is on VASP's coarser grid (PRECFOCK = Fast), which by an estimate puts about 1% of such cases off by 0.02 to 0.05 eV, or over 10% of a small value.", "search": "Paths were searched with the potential PET-MAD (PET-MAD-S 1.6, learned from r²SCAN without spin), with D3(BJ) added. From 1 choice of reacting atoms it relaxed 112 poses with the bonds half made, tried to climb from 16 of them to saddles, and drove the bonds from 10 other starts, and found 5 paths, repeats included. One of the lowest paths was then tried in DFT. Each saddle has a negative curvature in DFT, and was followed down on both sides. A lower path, or another reaction altogether, may exist. Any barrier between the gas and the path's start wasn't searched for in DFT. Beside those counts, a second search from 40 new starts, with another learned potential, offered DFT no further path. The lowest product was also sought by a second search, from new starts.", "clusters": "A value “on a cluster” is the slab's in HSE06-D3(BJ), plus the named method's less HSE06-D3(BJ)'s on C4H9F2OSi, which is cut from each structure around the reacting atoms, with H on its 9 cut bonds. A gas is its own cluster. Those runs are PySCF's, all-electron and scalar-relativistic (X2C), with density fitting and no counterpoise correction. The functionals are in x2c-TZVPPall with added diffuse functions, and the VV10 and rVV10 terms are evaluated on densities that were converged without them. CCSD(T) is on restricted Hartree–Fock orbitals in x2c-TZVPPall, with a frozen core, and without the empty natural orbitals that MP2 and HSE06 hardly fill. MP2 adds those orbitals and the step to x2c-QZVPPall with diffuse functions, without extrapolating. Whatever the cluster leaves out, such as most of a molecule's binding by dispersion, stays the hybrid's. As a test of the cut, the change from r²SCAN+rVV10 to HSE06-D3(BJ) in the barrier differs by 0.02 eV between cluster and slab, or 2% of that value. In six steps of deposition, ωB97M-V's values on a cluster lay a mean 0.07 eV (6%) from its values on the whole slab in our DFT code, mostly binding more, and 0.19 eV (25%) for one adsorption.", "zero_point_terms": "They are harmonic, from the vibrations of 8 atoms at and around the reacting bonds, with all the others held. DFT's are from central differences of 0.03 Å, which soften the turning of an X–H, so that a free H₂'s or HF's reads up to about 200i cm⁻¹. "}, "known_errors": ["For five abstractions of H from silanes and germane by H or Br atoms in the gas, whose measured activation energies are 0.03 to 0.22 eV, r²SCAN+rVV10 and HSE06-D3(BJ) gave no barrier, and CCSD(T) on r²SCAN+rVV10's paths was 67% too low, so all missed our mark. These checks, and any counts of repeated searches, are from calculations in our DFT code, another code. The quickest 26 of 28 steps that were searched afresh in both codes had the same sort of outcome, though in one a search found only a part of the path. Their r²SCAN+rVV10 barriers and other energies differed by a mean 0.018 eV (under 2%), and by at most 0.05 eV but for two reaction energies (0.13 and 0.28 eV), whose searches probably found different products. The other 2 weren't compared.", "In a random 44 steps with a whole barrier, a harder search from another seed moved that by a mean 0.04 eV (3%), and lowered no highest saddle by over 0.05 eV, but in two it found only a barrier 0.3 or 0.5 eV (5 or 48%) higher. Of eight with a partial or stray path, it lowered one by 1.05 eV (75% of those barriers' mean). Of 11 with no barrier, it gave a saddle in one. ", "Energies are electronic ones, extrapolated to no smearing, with no zero-point, thermal or entropy terms and no spin–orbit coupling. They hold for this slab and coverage, and the slab's size wasn't varied for this case."], "doubts": ["Semilocal DFT spreads an unpaired electron too widely, which usually lowers a radical's barriers, and can remove them."], "reacting_bonds": {"mechanism_searched": "The reacting Si atom takes F from the molecule, whose rest leaves as a radical.", "site_and_mechanism": "directly", "bonds_to_form": ["Si85–F122"], "bonds_to_break": ["F122–C120"]}, "outcome": "One saddle was found on the path.", "values": [{"quantity": "barrier", "definition": "The energy of the saddle less that of the path's start.", "eV": {"r²SCAN+rVV10": 0.91, "CCSD(T) on a cluster": null, "HSE06-D3(BJ)": 1.11, "rev-vdW-DF2": 0.7, "RPBE": 0.9, "ωB97M-V on a cluster": 1.17}, "agreement": "The slab's 3 methods with dispersion span 0.41 eV, or 45% of r²SCAN+rVV10's value.", "zero_point_term_to_add_eV": {"r²SCAN+rVV10": -0.08}}, {"quantity": "saddle's energy from the gas", "definition": "The energy of the saddle less that of the reactants apart. It's negative where the saddle lies below the gas's level.", "eV": {"r²SCAN+rVV10": 0.75, "CCSD(T) on a cluster": null, "HSE06-D3(BJ)": 0.95, "rev-vdW-DF2": 0.56, "RPBE": 0.96, "ωB97M-V on a cluster": 1.03}, "agreement": "The slab's 3 methods with dispersion agree on the sign, and span 0.39 eV, or 52% of r²SCAN+rVV10's value. RPBE, without dispersion, has the same sign as r²SCAN+rVV10.", "zero_point_term_to_add_eV": {"r²SCAN+rVV10": -0.07}}, {"quantity": "reverse barrier", "definition": "The energy of the saddle less that of the path's end.", "eV": {"r²SCAN+rVV10": 2.26, "CCSD(T) on a cluster": null, "HSE06-D3(BJ)": 2.34, "rev-vdW-DF2": 1.93, "RPBE": 2.07, "ωB97M-V on a cluster": 2.66}, "agreement": "The slab's 3 methods with dispersion span 0.41 eV, or 18% of r²SCAN+rVV10's value.", "zero_point_term_to_add_eV": {"r²SCAN+rVV10": -0.02}}, {"quantity": "largest rise", "definition": "Each method's own largest rise from one state to a later one, between the reactants and the products, among the states that it calculated. In r²SCAN+rVV10 it's from the path's start to the saddle.", "eV": {"r²SCAN+rVV10": 0.91, "CCSD(T) on a cluster": null, "HSE06-D3(BJ)": 1.11, "rev-vdW-DF2": 0.7, "RPBE": 0.96, "ωB97M-V on a cluster": 1.17}, "agreement": "The slab's 3 methods with dispersion span 0.41 eV, or 45% of r²SCAN+rVV10's value.", "zero_point_term_to_add_eV": {"r²SCAN+rVV10": -0.08}}, {"quantity": "adsorption energy", "definition": "The energy of the path's start less that of the reactants apart. It's negative where the gas binds, before it reacts. Only places near the reacting sites were searched.", "eV": {"r²SCAN+rVV10": -0.16, "CCSD(T) on a cluster": -0.15, "HSE06-D3(BJ)": -0.16, "rev-vdW-DF2": -0.14, "RPBE": 0.06, "ωB97M-V on a cluster": -0.14}, "agreement": "The slab's 3 methods with dispersion agree on the sign, and span 0.02 eV, or 12% of r²SCAN+rVV10's value. RPBE, without dispersion, has the opposite sign to r²SCAN+rVV10.", "zero_point_term_to_add_eV": {"r²SCAN+rVV10": 0.01}}, {"quantity": "reaction energy", "definition": "The energy of the products apart less that of the reactants apart. It's negative where the step releases energy. The surface after was relaxed from this path's end, and may not be in its lowest form.", "eV": {"r²SCAN+rVV10": -1.34, "CCSD(T) on a cluster": -1.52, "HSE06-D3(BJ)": -1.23, "rev-vdW-DF2": -1.22, "RPBE": -1.13, "ωB97M-V on a cluster": -1.47}, "agreement": "The slab's 3 methods with dispersion agree on the sign, and span 0.12 eV, or 9% of r²SCAN+rVV10's value. RPBE, without dispersion, has the same sign as r²SCAN+rVV10.", "zero_point_term_to_add_eV": {"r²SCAN+rVV10": -0.07}}, {"quantity": "reaction energy before anything leaves", "definition": "The energy of the path's end less that of the reactants apart.", "eV": {"r²SCAN+rVV10": -1.51, "CCSD(T) on a cluster": -1.67, "HSE06-D3(BJ)": -1.39, "rev-vdW-DF2": -1.37, "RPBE": -1.1, "ωB97M-V on a cluster": -1.63}, "agreement": "The slab's 3 methods with dispersion agree on the sign, and span 0.14 eV, or 9% of r²SCAN+rVV10's value. RPBE, without dispersion, has the same sign as r²SCAN+rVV10.", "zero_point_term_to_add_eV": {"r²SCAN+rVV10": -0.05}}, {"quantity": "desorption energy of what leaves", "definition": "The energy of the products apart less that of the path's end. It includes the surface's relaxation afterwards, and no barrier to it was searched for.", "eV": {"r²SCAN+rVV10": 0.17, "CCSD(T) on a cluster": 0.16, "HSE06-D3(BJ)": 0.16, "rev-vdW-DF2": 0.15, "RPBE": -0.03, "ωB97M-V on a cluster": 0.16}, "agreement": "The slab's 3 methods with dispersion agree on the sign, and span 0.02 eV, or 12% of r²SCAN+rVV10's value.", "zero_point_term_to_add_eV": {"r²SCAN+rVV10": -0.02}}], "rate_constants": {"about": "log₁₀ of rates in s⁻¹ over one saddle at one site, by harmonic transition-state theory. Each takes its method's energies, and r²SCAN+rVV10's quantum vibrations of the atoms that the zero-point terms cover, with those under 50 cm⁻¹ raised to that. The spread is that of the methods with dispersion. It isn't the whole error, since tunnelling, other paths, anharmonic motion and the other atoms' entropy are left out. None is given where a barrier is too low for the theory, or from a molecule that the method binds by under 3kT. They haven't been checked against measurements, and aren't rates of growth or etching.", "tables": [{"of": "From the gas over the saddle. It's for a free site and an ideal gas at 1 Torr, and holds while adsorbed molecules mostly desorb again. None is given where they would mostly fill the site.", "rates": [{"celsius": 25, "log10_per_second": {"r²SCAN+rVV10": -9.8, "HSE06-D3(BJ)": -13.3, "rev-vdW-DF2": -6.6, "RPBE": -13.5, "ωB97M-V on a cluster": -14.6}, "spread_in_decades": 8.0}, {"celsius": 250, "log10_per_second": {"r²SCAN+rVV10": -4.3, "HSE06-D3(BJ)": -6.3, "rev-vdW-DF2": -2.5, "RPBE": -6.4, "ωB97M-V on a cluster": -7.0}, "spread_in_decades": 4.5}, {"celsius": 600, "log10_per_second": {"r²SCAN+rVV10": -1.1, "HSE06-D3(BJ)": -2.3, "rev-vdW-DF2": 0.0, "RPBE": -2.3, "ωB97M-V on a cluster": -2.7}, "spread_in_decades": 2.7}]}, {"of": "From the path's start over the saddle. The molecule can desorb instead, so this doesn't rank gases by how readily they react.", "rates": [{"celsius": 25, "log10_per_second": {"r²SCAN+rVV10": -1.7, "HSE06-D3(BJ)": -5.1, "rev-vdW-DF2": 1.8, "RPBE": null, "ωB97M-V on a cluster": -6.2}, "spread_in_decades": 8.0}, {"celsius": 250, "log10_per_second": {"r²SCAN+rVV10": 4.5, "HSE06-D3(BJ)": 2.6, "rev-vdW-DF2": 6.5, "RPBE": null, "ωB97M-V on a cluster": null}}]}, {"of": "Backwards from the path's end over the saddle. The molecule can desorb instead, so this doesn't rank gases by how readily they react.", "rates": [{"celsius": 25, "log10_per_second": {"r²SCAN+rVV10": -25.5, "HSE06-D3(BJ)": -27.0, "rev-vdW-DF2": -20.0, "RPBE": null, "ωB97M-V on a cluster": -32.3}, "spread_in_decades": 12.3}, {"celsius": 250, "log10_per_second": {"r²SCAN+rVV10": -9.2, "HSE06-D3(BJ)": -10.1, "rev-vdW-DF2": -6.1, "RPBE": null, "ωB97M-V on a cluster": -13.1}, "spread_in_decades": 7.0}]}]}, "notes": ["A separate search over sites and conformers found no product of this equation alone that lies more than 0.05 eV below this path's.", "CCSD(T) on a cluster gave no energy for the saddle. Its T₁ diagnostic of 0.041 is too large for one reference to be trusted."], "states": {"about": "All of these are r²SCAN+rVV10's, unless a key names another method. An atom's number is its place in the cell, and a bonded neighbour is any atom within about 1.3 times the sum of the covalent radii, which at a saddle can be a mere contact. Energies count from the surface before the step, with any arriving gas far away. An imaginary wavenumber is from DFT's curvature along a direction that the optimiser's model gave, so its size is roughly a lower limit. Stiff vibrations are the harmonic ones above 1300 cm⁻¹, of the atoms around the reacting bonds alone. An atom's moment is that within its Voronoi cell. A slab's gap and edges are those of the whole thin slab at its k-points, surface states and underside included, so they aren't the material's own. Where a molecule has no bound empty level, its LUMO is a state of its box. The dipole is the whole cell's, and is positive where its positive end is on top. Bader's charges are from VASP's smooth valence density, in basins that critic2 found, and in tests lay up to 0.23 e from those of our DFT code (about 6% of Si's, and 10% of H's). ", "in_order": [{"state": "the surface before the step", "is": "a minimum", "bonded_neighbours_Å": {"Si85": "C82 1.88, C73 1.88, C83 1.88"}, "bader_charges_e": {"Si85": 2.06}, "moments_muB": {"cell": 1.0, "Si85": 0.64}, "gap_eV": {"r²SCAN+rVV10": 1.74, "HSE06-D3(BJ)": 2.21}, "band_edges_from_the_vacuum_eV": {"r²SCAN+rVV10": {"highest_filled": -5.37, "lowest_empty": -3.63}, "HSE06-D3(BJ)": {"highest_filled": -5.63, "lowest_empty": -3.42}}, "dipole_e_Å": -1.04}, {"state": "the arriving gas", "is": "a molecule of COF₂", "lengths_Å": {"F122–C120": 1.32}, "stiff_vibrations_per_cm": [1967], "bonded_neighbours_Å": {"C120": "O121 1.17, F122 1.32, F123 1.32", "F122": "C120 1.32"}, "bader_charges_e": {"C120": 2.46, "F122": -0.65}, "homo_lumo_gap_eV": {"r²SCAN+rVV10": 7.49, "HSE06-D3(BJ)": 9.05}}, {"state": "the path's start", "is": "a minimum", "energy_eV": -0.16, "lengths_Å": {"Si85–F122": 3.91, "F122–C120": 1.32}, "stiff_vibrations_per_cm": [1962], "bonded_neighbours_Å": {"Si85": "C73 1.88, C82 1.88, C83 1.88", "C120": "O121 1.17, F123 1.32, F122 1.32", "F122": "C120 1.32"}, "bader_charges_e": {"Si85": 2.07, "C120": 2.45, "F122": -0.66, "sum over the atoms from the gas": -0.03}, "moments_muB": {"cell": 1.0, "Si85": 0.63}, "gap_eV": {"r²SCAN+rVV10": 1.73, "HSE06-D3(BJ)": 2.2}, "dipole_e_Å": -1.09}, {"state": "the saddle", "is": "a saddle", "energy_eV": 0.75, "lengths_Å": {"Si85–F122": 2.2, "F122–C120": 1.51}, "angles_deg": {"C120–F122–Si85": 149}, "imaginary_wavenumber_per_cm": 626, "stiff_vibrations_per_cm": [1878], "bonded_neighbours_Å": {"Si85": "C82 1.86, C73 1.86, C83 1.86, F122 2.20", "C120": "O121 1.18, F123 1.33, F122 1.51", "F122": "C120 1.51, Si85 2.20"}, "bader_charges_e": {"Si85": 2.46, "C120": 2.06, "F122": -0.65}, "moments_muB": {"cell": 1.0, "C120": 0.29, "Si85": 0.28}, "gap_eV": {"r²SCAN+rVV10": 0.83, "HSE06-D3(BJ)": 1.11}, "dipole_e_Å": -1.28}, {"state": "the path's end", "is": "a minimum", "energy_eV": -1.51, "lengths_Å": {"Si85–F122": 1.61, "F122–C120": 2.8}, "stiff_vibrations_per_cm": [1912], "bonded_neighbours_Å": {"Si85": "F122 1.61, C83 1.86, C82 1.86, C73 1.86", "C120": "O121 1.17, F123 1.33", "F122": "Si85 1.61"}, "bader_charges_e": {"Si85": 2.91, "C120": 1.74, "F122": -0.86}, "moments_muB": {"cell": 1.0, "C120": 0.67, "O121": 0.17, "F123": 0.15}, "gap_eV": {"r²SCAN+rVV10": 2.39, "HSE06-D3(BJ)": 3.05}, "dipole_e_Å": -1.13}, {"state": "the surface after the step", "is": "a minimum", "lengths_Å": {"Si85–F122": 1.61}, "bonded_neighbours_Å": {"Si85": "F122 1.61, C82 1.86, C73 1.86, C83 1.86", "F122": "Si85 1.61"}, "bader_charges_e": {"Si85": 2.92, "F122": -0.86}, "gap_eV": {"r²SCAN+rVV10": 2.82, "HSE06-D3(BJ)": 3.42}, "band_edges_from_the_vacuum_eV": {"r²SCAN+rVV10": {"highest_filled": -6.31, "lowest_empty": -3.49}, "HSE06-D3(BJ)": {"highest_filled": -6.71, "lowest_empty": -3.29}}, "dipole_e_Å": -1.14}, {"state": "the leaving gas", "is": "a molecule of COF", "stiff_vibrations_per_cm": [1917], "bonded_neighbours_Å": {"C120": "O121 1.17, F123 1.33"}, "bader_charges_e": {"C120": 1.74}, "moments_muB": {"molecule": 1.0, "C120": 0.67, "O121": 0.17, "F123": 0.15}, "homo_lumo_gap_eV": {"r²SCAN+rVV10": 2.94, "HSE06-D3(BJ)": 4.02}}]}, "structures": {"about": "Positions in Å of the reacting groups and the atoms that hold them, with the vacuum along +z. The minima and saddles are r²SCAN+rVV10's. The slab is periodic in its plane, so two bonded atoms may be printed a cell apart.", "the path's start": "C73 -0.88 4.61 14.65; C82 -3.55 3.07 14.65; C83 -3.55 6.16 14.65; Si85 -2.66 4.61 15.25; C120 -4.83 5.87 19.22; O121 -5.97 5.74 19.48; F122 -3.98 4.91 18.92; F123 -4.16 7.01 19.20", "the saddle": "C73 -0.88 4.61 14.65; C82 -3.56 3.07 14.65; C83 -3.56 6.16 14.66; Si85 -2.66 4.61 15.17; C120 -3.14 4.97 18.70; O121 -4.25 4.79 19.02; F122 -2.62 4.49 17.36; F123 -2.35 6.00 19.00", "the path's end": "C73 -0.89 4.61 14.66; C82 -3.55 3.08 14.66; C83 -3.55 6.15 14.65; Si85 -2.66 4.61 15.23; C120 -3.54 5.28 19.42; O121 -4.69 5.17 19.25; F122 -2.67 4.62 16.84; F123 -2.78 6.35 19.23"}, "notes_on_the_results": {"doubts": ["It ends on a hexagonally stacked bilayer, which is one of this polytype's two sorts of terrace."]}, "run_times": ["search for the step's paths with the learned potential PET-MAD and D3(BJ) (123 atoms): 2,656 s on 16 vCPUs (AMD EPYC).", "starts for a second search with the learned potential PET-MAD and D3(BJ) (123 atoms): 412 s on 8 vCPUs (AMD EPYC).", "searches for saddles and their ends with a learned potential, and not DFT (123 atoms): 101 s on one shared H100.", "search for the lowest product with the learned potential PET-MAD and D3(BJ) (123 atoms): 131 s on 16 vCPUs (AMD EPYC).", "first guesses at the step's saddles with the learned potential PET-MAD and D3(BJ) (123 atoms): 324 s on 16 vCPUs (Intel Xeon).", "relaxations with a learned potential, and not DFT (120 atoms): 14 s on one shared H100.", "checks of the proposed structures with the learned potential PET-MAD and D3(BJ) (123 atoms): 29 s on 8 vCPUs (AMD EPYC).", "single points of a molecule or a capped cluster in HSE06-D3(BJ), ωB97M-V, r²SCAN+rVV10, in a triple-zeta basis, in PySCF, 7 runs (3 to 17 atoms): 21 to 342 s each on 8 vCPUs (AMD EPYC, Intel Xeon).", "CCSD(T) of a molecule or a capped cluster in a triple-zeta basis, with MP2 in a quadruple-zeta one, in PySCF, 4 runs (13 to 17 atoms): 183 to 2,653 s each on 16 vCPUs (AMD EPYC, Intel Xeon).", "CCSD(T) of a molecule or a capped cluster in a triple-zeta basis, with MP2 in a quadruple-zeta one, in PySCF, 3 runs (3 to 14 atoms): 21 to 82 s each on 8 vCPUs (AMD EPYC, Intel Xeon)."]}